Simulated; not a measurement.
{"material": "amorphous SiO₂/largely crystalline HfO₂ with an oxide layer of 50% Ga and 50% Zr", "family": "dipole layers between amorphous silica and largely crystalline hafnia", "design": {"dopant": "Zr", "codopant": "Ga", "share": 50}, "added_cations_1e14_per_cm2": {"Ga": 3.63, "Zr": 3.63}, "method": "Learned potentials made this structure. NEP89 quenched the two films, and PET-MAD relaxed them, and then, with every mass set to 25 u, melted the middle of the stack at 5000 K, held it at 3200 K for 4.5 ps, cooled it to 1400 K in 9 ps and then to 100 K, and relaxed it. r²SCAN at 500 eV (PAW, Γ point, dipole correction) then relaxed it for up to 12 steps, towards 0.12 eV/Å. Atoms tagged 0 stayed where the potentials put them, and those tagged 2 moved as one body. The undoped stacks' and crystalline oxides' values were calculated beforehand in the DFT code, with the same PAW files. A threshold shift is the vacuum step of a blank, which is the same stack with a layer of HfO₂, less this stack's.", "check_against_measurements": "This method missed its check: for six elements, differences between mean shifts were 0.32 V off, where 0.25 was allowed and predicting no change gives 0.44. That supports a large change's direction, and not its size. The other quantities are unchecked. No measured shift was compared for Ga. No measured shift was compared for Zr.", "limits": "There is no silicon channel, gate metal or fixed charge, and the layer was put at the interface by hand. The potentials have no explicit long-range electrostatics. PET-MAD's energies favour large dipoles more than r²SCAN's do, so it probably exaggerates differences between layers. The slab's free faces can set its gap. The melt's height is fixed by an assumed volume for each oxide, which the added thickness mostly repeats.", "note": "This is one small glass. Its step scatters from glass to glass by 0.6 to 1.2 V, depending on the layer, so only the mean of many is a prediction. A state's shares are as the DFT code divides it among the atoms, and another division would give other shares.", "zero_of_the_shifts": "The blank only adds HfO₂ to HfO₂, which should shift nothing, yet its vacuum step lies 0.26 ± 0.05 V from that of the stack with no layer, for an unknown cause. So the zero of these shifts is unsure by about that much, and those from the blank were mostly more negative than the measured ones.", "threshold_shift_of_all_cells_V": {"mean": 0.006, "standard_error": 0.062, "cells": 125, "mean_from_the_stack_with_no_layer": 0.278}, "r2SCAN": {"vacuum_step_hafnia_less_silica_eV": -1.375, "slab_gap_eV": 4.132, "highest_filled_state_shares": {"O": 0.95, "Si": 0.01, "Hf": 0.01, "Zr": 0.01, "Ga": 0.02}, "lowest_empty_state_shares": {"O": 0.44, "Si": 0.0, "Hf": 0.46, "Zr": 0.01, "Ga": 0.08}, "threshold_shift_V": -0.248, "largest_force_left_eV_per_angstrom": 0.038, "dopants": {"Ga": {"effective_coordination_number": 4.23, "oxygen_bond_angstrom": 1.891, "share_of_its_oxygens_on_Si": 0.2, "share_of_its_oxygens_on_Hf": 0.6}, "Zr": {"effective_coordination_number": 4.94, "oxygen_bond_angstrom": 2.066, "share_of_its_oxygens_on_Si": 0.37, "share_of_its_oxygens_on_Hf": 0.47}}, "Si_O_Si_bridges": 41, "oxygens_on_one_Si": 14, "O_O_bonds": 0}, "structure_from_the_learned_potentials": {"cell_angstrom": [10.5, 10.5, 29.0], "elements": "O Si O Si O O O Si Si Si Si O O O O O O O Si O O O O O O O O Si Si O O O Si Si Si Si O O O O O Si O Si Si O O Si O O O Si Si Si O O Si O O O O O O O O O O Si Si O O Si O O O O Hf O Hf O Hf O O O O O O O Hf O O O O Hf O Hf Hf Hf Hf Hf O O O O O O O O Hf Hf O O O O O O O O Hf Hf O O Hf O Hf O O Hf O Hf O Hf O O Hf O Hf O Hf Hf O Hf O O O O O Zr O O O O O Ga Zr Zr O Ga Ga Zr O O Ga O O O", "tags": "1110001101110111100011001101110100101100111100011110000000010000010000011221121111111212211212212211222212111121112221121222222221121121221211221111111111111111111111", "positions_angstrom": [[8.256, 5.931, 12.212], [2.765, 1.324, 12.397], [7.23, 2.2, 10.349], [8.991, 2.382, 6.477], [5.299, 9.043, 7.377], [9.316, 6.219, 5.392], [7.57, 10.399, 16.445], [6.818, 1.772, 11.857], [4.609, 7.704, 7.96], [1.95, 5.275, 11.516], [5.172, 2.999, 13.804], [1.408, 10.373, 10.112], [9.418, 9.768, 7.739], [9.534, 3.659, 12.191], [7.018, 5.83, 9.968], [2.894, 6.596, 11.276], [4.365, 5.199, 9.596], [3.86, 3.095, 8.265], [1.38, 1.75, 6.836], [6.755, 5.609, 5.384], [5.913, 0.435, 11.898], [4.604, 7.745, 9.58], [10.026, 8.776, 5.39], [5.055, 3.831, 6.125], [5.743, 1.807, 14.768], [6.171, 3.099, 12.524], [8.08, 2.36, 7.831], [4.354, 6.481, 10.583], [9.528, 5.141, 11.549], [10.265, 10.342, 12.124], [10.437, 7.407, 7.589], [2.136, 5.469, 16.267], [5.292, 5.45, 6.058], [2.692, 6.386, 6.408], [2.587, 0.809, 9.524], [8.342, 5.941, 9.017], [5.428, 6.384, 11.802], [9.479, 5.229, 9.908], [0.071, 2.704, 6.75], [8.96, 0.892, 5.773], [2.046, 4.405, 10.075], [7.334, 9.753, 17.915], [0.456, 5.843, 11.83], [10.349, 10.253, 10.517], [9.948, 10.167, 6.241], [8.339, 5.241, 7.576], [8.464, 3.611, 5.558], [7.813, 1.334, 9.108], [9.19, 0.696, 9.818], [8.037, 1.207, 12.861], [3.786, 2.294, 13.242], [4.161, 2.634, 6.743], [5.199, 0.071, 7.892], [8.218, 5.172, 5.957], [0.951, 0.298, 6.238], [2.693, 2.35, 6.071], [10.4, 7.28, 5.958], [2.547, 5.174, 7.502], [3.906, 0.121, 8.87], [10.11, 8.709, 10.064], [8.208, 7.57, 8.858], [5.4, 6.366, 7.424], [3.919, 6.022, 5.374], [6.625, 0.3, 8.599], [1.715, 1.569, 8.4], [3.044, 1.651, 10.832], [4.995, 1.237, 6.765], [9.597, 8.398, 8.589], [3.162, 4.442, 8.829], [3.12, 7.67, 7.302], [1.366, 6.71, 5.557], [7.0, 6.607, 11.41], [1.704, 1.573, 17.189], [1.9, 9.747, 23.621], [1.901, 6.249, 23.626], [0.168, 2.663, 20.01], [10.376, 9.67, 13.966], [1.898, 2.747, 23.622], [8.387, 4.821, 16.404], [6.088, 8.74, 17.736], [4.76, 0.934, 19.426], [10.23, 0.792, 15.032], [2.864, 2.675, 19.631], [3.182, 3.111, 15.659], [5.852, 6.215, 19.935], [4.305, 4.499, 21.612], [1.357, 1.927, 13.005], [9.554, 4.505, 21.611], [3.05, 7.998, 23.197], [0.376, 9.96, 19.956], [8.525, 8.966, 18.672], [9.558, 7.997, 21.613], [3.053, 0.009, 19.04], [3.047, 0.998, 23.194], [6.826, 1.0, 21.809], [5.747, 7.696, 16.005], [0.464, 9.747, 22.092], [5.715, 6.249, 22.096], [4.562, 7.597, 19.348], [8.843, 1.354, 19.657], [9.551, 1.004, 21.609], [1.58, 4.499, 21.807], [9.591, 9.751, 23.56], [9.589, 2.752, 23.562], [4.971, 1.395, 17.401], [9.593, 6.249, 23.568], [8.132, 3.165, 19.714], [4.548, 4.394, 18.174], [0.9, 6.924, 16.013], [9.719, 4.487, 19.383], [6.83, 4.5, 21.806], [0.674, 7.94, 17.659], [8.188, 5.444, 18.453], [6.821, 6.102, 15.985], [4.301, 0.999, 21.612], [7.152, 6.249, 23.625], [4.342, 9.75, 23.57], [3.118, 6.269, 19.744], [6.818, 1.765, 16.356], [8.296, 1.0, 23.194], [3.356, 10.272, 15.64], [4.342, 6.246, 23.565], [8.301, 7.998, 23.196], [1.585, 7.998, 21.806], [3.047, 4.497, 23.196], [7.148, 2.751, 23.623], [6.832, 7.998, 21.808], [5.711, 2.75, 22.096], [7.151, 9.748, 23.623], [6.43, 4.358, 19.071], [10.029, 3.886, 17.487], [5.713, 9.748, 22.097], [5.365, 9.605, 20.032], [0.412, 3.353, 14.984], [0.462, 2.749, 22.093], [1.328, 8.341, 14.572], [8.299, 4.5, 23.195], [1.576, 0.998, 21.805], [10.194, 8.175, 19.315], [0.464, 6.25, 22.096], [5.599, 2.761, 20.029], [1.52, 1.216, 19.135], [4.307, 8.004, 21.615], [4.338, 2.748, 23.564], [7.095, 0.657, 18.796], [9.87, 1.214, 18.022], [2.9, 10.255, 12.779], [3.438, 8.999, 14.267], [5.612, 8.996, 14.299], [4.501, 6.901, 17.448], [5.054, 4.397, 14.568], [7.183, 8.211, 11.594], [2.428, 4.579, 12.877], [3.4, 1.437, 16.407], [7.008, 9.591, 12.972], [4.046, 5.089, 16.241], [4.01, 7.151, 15.07], [0.076, 2.266, 16.534], [2.083, 3.35, 14.156], [9.655, 2.346, 13.657], [8.38, 2.93, 15.327], [8.614, 8.984, 14.057], [3.422, 4.448, 19.755], [9.675, 6.157, 15.692], [6.88, 3.546, 17.287], [0.092, 6.243, 19.925]]}, "structure_after_r2SCAN": {"cell_angstrom": [10.5, 10.5, 29.0], "elements": "O Si O Si O O O Si Si Si Si O O O O O O O Si O O O O O O O O Si Si O O O Si Si Si Si O O O O O Si O Si Si O O Si O O O Si Si Si O O Si O O O O O O O O O O Si Si O O Si O O O O Hf O Hf O Hf O O O O O O O Hf O O O O Hf O Hf Hf Hf Hf Hf O O O O O O O O Hf Hf O O O O O O O O Hf Hf O O Hf O Hf O O Hf O Hf O Hf O O Hf O Hf O Hf Hf O Hf O O O O O Zr O O O O O Ga Zr Zr O Ga Ga Zr O O Ga O O O", "tags": "1110001101110111100011001101110100101100111100011110000000010000010000011221121111111212211212212211222212111121112221121222222221121121221211221111111111111111111111", "positions_angstrom": [[8.266, 5.911, 12.196], [2.787, 1.305, 12.326], [7.237, 2.221, 10.297], [8.991, 2.382, 6.477], [5.299, 9.043, 7.377], [9.316, 6.219, 5.392], [7.675, 10.346, 16.229], [6.812, 1.76, 11.782], [4.609, 7.704, 7.96], [1.96, 5.298, 11.496], [5.191, 2.957, 13.713], [1.418, 10.344, 10.076], [9.418, 9.768, 7.739], [9.567, 3.647, 12.09], [7.022, 5.794, 9.956], [2.9, 6.626, 11.268], [4.363, 5.2, 9.599], [3.86, 3.095, 8.265], [1.38, 1.75, 6.836], [6.755, 5.609, 5.384], [5.928, 0.408, 11.799], [4.614, 7.747, 9.579], [10.026, 8.776, 5.39], [5.055, 3.831, 6.125], [5.767, 1.731, 14.628], [6.163, 3.09, 12.424], [8.08, 2.36, 7.831], [4.36, 6.485, 10.579], [9.551, 5.155, 11.525], [10.272, 10.453, 12.08], [10.437, 7.407, 7.589], [2.16, 5.389, 16.164], [5.292, 5.45, 6.058], [2.692, 6.386, 6.408], [2.588, 0.798, 9.503], [8.342, 5.941, 9.017], [5.439, 6.384, 11.791], [9.512, 5.278, 9.893], [0.071, 2.704, 6.75], [8.96, 0.892, 5.773], [2.039, 4.427, 10.064], [7.417, 9.717, 17.703], [0.47, 5.862, 11.842], [10.356, 10.278, 10.477], [9.948, 10.167, 6.241], [8.339, 5.241, 7.576], [8.464, 3.611, 5.558], [7.814, 1.332, 9.082], [9.201, 0.714, 9.778], [8.033, 1.194, 12.764], [3.805, 2.271, 13.157], [4.161, 2.634, 6.743], [5.199, 0.071, 7.892], [8.218, 5.172, 5.957], [0.951, 0.298, 6.238], [2.693, 2.35, 6.071], [10.4, 7.28, 5.958], [2.547, 5.174, 7.502], [3.906, 0.121, 8.87], [10.095, 8.725, 10.069], [8.208, 7.57, 8.858], [5.4, 6.366, 7.424], [3.919, 6.022, 5.374], [6.625, 0.3, 8.599], [1.715, 1.569, 8.4], [3.05, 1.672, 10.773], [4.995, 1.237, 6.765], [9.597, 8.398, 8.589], [3.162, 4.442, 8.829], [3.12, 7.67, 7.302], [1.366, 6.71, 5.557], [7.012, 6.583, 11.389], [1.777, 1.449, 17.009], [2.01, 9.644, 23.411], [2.011, 6.147, 23.416], [0.262, 2.55, 19.802], [10.446, 9.623, 13.864], [2.009, 2.644, 23.412], [8.466, 4.728, 16.207], [6.207, 8.673, 17.511], [4.848, 0.85, 19.219], [10.294, 0.729, 14.929], [2.971, 2.55, 19.438], [3.207, 3.06, 15.549], [5.957, 6.141, 19.741], [4.416, 4.397, 21.402], [1.385, 1.924, 12.908], [9.665, 4.402, 21.401], [3.161, 7.895, 22.987], [0.509, 9.818, 19.754], [8.588, 9.021, 18.578], [9.669, 7.894, 21.402], [3.155, -0.111, 18.85], [3.158, 0.895, 22.984], [6.936, 0.897, 21.598], [5.818, 7.606, 15.823], [0.575, 9.645, 21.882], [5.826, 6.146, 21.886], [4.639, 7.511, 19.172], [8.913, 1.24, 19.46], [9.662, 0.901, 21.399], [1.69, 4.397, 21.597], [9.702, 9.649, 23.35], [9.7, 2.649, 23.352], [5.021, 1.328, 17.204], [9.703, 6.146, 23.358], [8.229, 3.063, 19.515], [4.639, 4.318, 18.015], [0.951, 6.839, 15.811], [9.815, 4.382, 19.183], [6.94, 4.398, 21.596], [0.622, 7.856, 17.433], [8.292, 5.364, 18.266], [6.937, 6.053, 15.793], [4.412, 0.896, 21.402], [7.262, 6.146, 23.415], [4.452, 9.647, 23.36], [3.22, 6.163, 19.577], [6.891, 1.708, 16.188], [8.407, 0.897, 22.984], [3.425, 10.188, 15.464], [4.452, 6.144, 23.355], [8.412, 7.896, 22.986], [1.695, 7.896, 21.596], [3.158, 4.394, 22.986], [7.259, 2.648, 23.413], [6.942, 7.895, 21.598], [5.822, 2.648, 21.886], [7.261, 9.645, 23.412], [6.537, 4.278, 18.891], [10.081, 3.757, 17.3], [5.823, 9.645, 21.887], [5.49, 9.521, 19.822], [0.414, 3.286, 14.852], [0.573, 2.647, 21.883], [1.384, 8.279, 14.404], [8.41, 4.397, 22.985], [1.687, 0.896, 21.595], [10.232, 8.076, 19.136], [0.575, 6.147, 21.886], [5.696, 2.673, 19.829], [1.617, 1.084, 18.951], [4.417, 7.902, 21.405], [4.449, 2.646, 23.354], [7.133, 0.649, 18.531], [9.937, 1.087, 17.842], [2.898, 10.226, 12.661], [3.48, 8.907, 14.095], [5.659, 8.914, 14.148], [4.601, 6.82, 17.277], [5.106, 4.35, 14.483], [7.218, 8.187, 11.519], [2.465, 4.6, 12.843], [3.468, 1.36, 16.213], [7.056, 9.583, 12.878], [4.074, 5.037, 16.118], [4.035, 7.074, 14.926], [0.14, 2.141, 16.372], [2.094, 3.345, 14.08], [9.718, 2.264, 13.483], [8.403, 2.852, 15.129], [8.687, 8.945, 13.921], [3.518, 4.335, 19.568], [9.76, 6.041, 15.464], [6.946, 3.486, 17.102], [0.19, 6.146, 19.72]]}, "run_times": ["melt and quench of 2 cells with the learned potential PET-MAD, 64 runs (166 atoms): 2,154 to 4,766 s each on 4 vCPUs (AMD EPYC, Intel Xeon).", "r²SCAN relaxation, 128 runs (166 atoms): 99 to 749 s each on 16 vCPUs (AMD EPYC, Intel Xeon).", "HSE06 single point, 4 runs (166 atoms): 464 to 892 s each on 16 vCPUs (AMD EPYC, Intel Xeon)."]}